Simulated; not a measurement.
{"formula": "YZnSn", "space_group": "P6_3/mmc", "property": "shifts of the vibrations at Γ with pressure", "method": {"name": "harmonic modes at Γ, from force constants by perturbation theory in r²SCAN, in cells with 2% less and more volume, with the shape and atoms relaxed", "program": "The DFT code, with our own scripts for the modes and their slopes", "known_error": "In our only test on a metal, Sb, the slope was nearly twice the measured one, while in 14 insulators without moments, half of 62 measured slopes, all under 10 cm⁻¹ per GPa, were met within 0.4."}, "notes": ["A Grüneisen parameter is −d ln ν/d ln V, and a slope is that times the frequency over the bulk modulus, both at zero pressure and 0 K.", "In our tests, two codes' Grüneisen parameters differed by up to 0.15 for lines above 170 cm⁻¹, and mostly by up to 0.4 for those from 90 to 150, and none under 90 was compared. For a line near 90 cm⁻¹ that pressure softens fast, they were −5.9 and −4.4.", "In our tests on 20 non-magnetic metals in r²SCAN, 1.5 times the k-points along each axis changed the highest line's Grüneisen parameter by 3% or less in 18, and by 10 and 14% in the other two.", "The k-points can move a metal's low modes far: in our tests a denser mesh raised one by half in one metal, and made a large imaginary one real in another.", "The values leave out spin–orbit coupling."], "caution": "Some of these results are doubtful; see the notes after them.", "structure": {"cell": {"a": 4.454, "c": 16.166}, "sites": [["Y", "2a", 0, 0, 0], ["Y", "2b", 0, 0, 0.25], ["Zn", "4f", "1/3", "2/3", 0.1611], ["Sn", "4f", "1/3", "2/3", 0.6145]], "relaxed_in": "r²SCAN", "starting_structure": "a calculated one from the Materials Project"}, "values": {"highest_mode_slope_cm-1_per_GPa": 4.2, "highest_mode_gruneisen_parameter": 1.38, "least_gruneisen_parameter_of_modes_from_50_cm-1": 0.6, "modes": [{"frequency_cm-1": 53, "symmetry": "E2g", "allowed_in": "Raman", "gruneisen_parameter": 2.2, "slope_cm-1_per_GPa": 1.7, "kinetic_energy_and_motion": "Sn 42%, Zn 34%, Y 24%"}, {"frequency_cm-1": 66, "symmetry": "E2u", "allowed_in": "neither Raman nor infrared", "gruneisen_parameter": 1.6, "slope_cm-1_per_GPa": 1.6, "kinetic_energy_and_motion": "Sn 48%, Y 39%"}, {"frequency_cm-1": 66, "symmetry": "B1g", "allowed_in": "neither Raman nor infrared", "gruneisen_parameter": 1.4, "slope_cm-1_per_GPa": 1.3, "kinetic_energy_and_motion": "Zn 47%, Sn 35%, Y 18%"}, {"frequency_cm-1": 79, "symmetry": "B2u", "allowed_in": "neither Raman nor infrared", "gruneisen_parameter": 1.6, "slope_cm-1_per_GPa": 1.8, "kinetic_energy_and_motion": "Sn 57%, Y 29%"}, {"frequency_cm-1": 98, "symmetry": "E1g", "allowed_in": "Raman", "gruneisen_parameter": 1.5, "slope_cm-1_per_GPa": 2.2, "kinetic_energy_and_motion": "Sn 69%, Zn 31%"}, {"frequency_cm-1": 111, "symmetry": "A1g", "allowed_in": "Raman", "gruneisen_parameter": 1.6, "slope_cm-1_per_GPa": 2.6, "kinetic_energy_and_motion": "Zn 61%, Sn 39%"}, {"frequency_cm-1": 114, "symmetry": "E1u", "allowed_in": "infrared", "gruneisen_parameter": 2.4, "slope_cm-1_per_GPa": 4.0, "kinetic_energy_and_motion": "Y 88%"}, {"frequency_cm-1": 116, "symmetry": "A2u", "allowed_in": "infrared", "gruneisen_parameter": 0.6, "slope_cm-1_per_GPa": 1.0, "kinetic_energy_and_motion": "Zn 74%, Sn 19%"}, {"frequency_cm-1": 117, "symmetry": "B1g", "allowed_in": "neither Raman nor infrared", "gruneisen_parameter": 0.6, "slope_cm-1_per_GPa": 1.0, "kinetic_energy_and_motion": "Zn 51%, Sn 44%"}, {"frequency_cm-1": 124, "symmetry": "A1g", "allowed_in": "Raman", "gruneisen_parameter": 0.8, "slope_cm-1_per_GPa": 1.4, "kinetic_energy_and_motion": "Sn 61%, Zn 39%"}, {"frequency_cm-1": 125, "symmetry": "B2u", "allowed_in": "neither Raman nor infrared", "gruneisen_parameter": 0.9, "slope_cm-1_per_GPa": 1.7, "kinetic_energy_and_motion": "Zn 85%"}, {"frequency_cm-1": 129, "symmetry": "E2u", "allowed_in": "neither Raman nor infrared", "gruneisen_parameter": 2.2, "slope_cm-1_per_GPa": 4.1, "kinetic_energy_and_motion": "Y 59%, Zn 21%, Sn 20%"}, {"frequency_cm-1": 145, "symmetry": "A2u", "allowed_in": "infrared", "gruneisen_parameter": 1.6, "slope_cm-1_per_GPa": 3.5, "kinetic_energy_and_motion": "Y 64%, Sn 36%"}, {"frequency_cm-1": 156, "symmetry": "B2u", "allowed_in": "neither Raman nor infrared", "gruneisen_parameter": 1.6, "slope_cm-1_per_GPa": 3.7, "kinetic_energy_and_motion": "Y 69%, Sn 30%"}, {"frequency_cm-1": 156, "symmetry": "E2g", "allowed_in": "Raman", "gruneisen_parameter": 1.7, "slope_cm-1_per_GPa": 3.8, "kinetic_energy_and_motion": "Y 57%, Sn 42%"}, {"frequency_cm-1": 160, "symmetry": "B1g", "allowed_in": "neither Raman nor infrared", "gruneisen_parameter": 1.7, "slope_cm-1_per_GPa": 3.9, "kinetic_energy_and_motion": "Y 77%, Sn 21%"}, {"frequency_cm-1": 162, "symmetry": "E1u", "allowed_in": "infrared", "gruneisen_parameter": 1.7, "slope_cm-1_per_GPa": 4.1, "kinetic_energy_and_motion": "Y 61%, Sn 39%"}, {"frequency_cm-1": 165, "symmetry": "A2u", "allowed_in": "infrared", "gruneisen_parameter": 1.7, "slope_cm-1_per_GPa": 4.2, "kinetic_energy_and_motion": "Y 97%"}, {"frequency_cm-1": 196, "symmetry": "E1g", "allowed_in": "Raman", "gruneisen_parameter": 1.42, "slope_cm-1_per_GPa": 4.1, "kinetic_energy_and_motion": "Zn 69%, Sn 31%"}, {"frequency_cm-1": 198, "symmetry": "E2u", "allowed_in": "neither Raman nor infrared", "gruneisen_parameter": 1.45, "slope_cm-1_per_GPa": 4.2, "kinetic_energy_and_motion": "Zn 66%, Sn 32%"}, {"frequency_cm-1": 206, "symmetry": "E2g", "allowed_in": "Raman", "gruneisen_parameter": 1.34, "slope_cm-1_per_GPa": 4.0, "kinetic_energy_and_motion": "Zn 65%, Y 19%, Sn 16%"}, {"frequency_cm-1": 206, "symmetry": "E1u", "allowed_in": "infrared", "gruneisen_parameter": 1.38, "slope_cm-1_per_GPa": 4.2, "kinetic_energy_and_motion": "Zn 64%, Y 19%, Sn 17%"}], "bulk_modulus_GPa": 68, "percent_change_of_axes_for_1_percent_of_volume": {"a": 0.22, "c": 0.55}}, "ground_state": {"method": "r²SCAN", "program": "dft", "energy_above_hull_meV_per_atom": 0, "magnetic_order": "none"}, "notes_on_the_results": {"notes": ["If it's really a metal, free electrons largely hide the infrared lines.", "A separate calculation of its harmonic spectrum, by frozen waves, found no imaginary mode at its own wavevectors."]}, "run_times": {"this_property": ["r²SCAN relaxation in a fixed cell, 7 runs (12 atoms, 363 k-points): from 8 s (1 step) to 14 s (4 steps) on 16 vCPUs (AMD EPYC), summing to 77 s.", "r²SCAN DFPT Γ-point phonons with their ground state, 3 runs (12 atoms, 363 k-points): 8.1 to 8.7 min each on 16 vCPUs (AMD EPYC), summing to 25 min.", "Together these used 7.0 vCPU-hours."]}}